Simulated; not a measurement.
{"formula": "Co6InAs4", "space_group": "P-6m2", "property": "electric field gradients and quadrupole couplings", "method": {"name": "r²SCAN", "program": "dft", "known_error": "In our tests on 74 crystals, none a known magnet or with a U, 83 quadrupole couplings lay typically 10% from the measured ones, but small ones can be far off, and in four salts with nearly degenerate d orbitals Fe's Mössbauer splittings were mostly 1.6 to 3 times too large."}, "notes": ["The gradients are for atoms at rest. Vzz is the tensor's principal value of largest size. A coupling is the size of eQVzz/h, for the isotope's tabulated quadrupole moment Q (Stone, IAEA, INDC(NDS)-0833, 2021). A site's number counts its element's sites in the structure's order.", "Spin–orbit coupling is left out, which can move the gradients at and beside In. In our tests it moved some heavy elements' by next to nothing, and Bi's in Bi₂Se₃ by over half.", "The remaining notes are on the crystal's structure and ground state.", "r²SCAN puts the magnetic metals Cr, Fe and Co too low in energy beside many of their compounds, so one that has been made can seem unstable, most of all where that element is among its competing phases.", "r²SCAN can give a metal moments that are too large, or that the real one lacks, and can choose the wrong order."], "caution": "Some of these results are doubtful; see the notes after them.", "values": {"sites": {"Co1": {"Vzz_1e21_V_per_m2": 1.45, "asymmetry": 0.74, "isotope": "59Co", "quadrupole_coupling_size_MHz": 14.8, "highest_NQR_line_MHz": 2.98}, "Co2": {"Vzz_1e21_V_per_m2": -3.11, "asymmetry": 0.07, "isotope": "59Co", "quadrupole_coupling_size_MHz": 31.6, "highest_NQR_line_MHz": 6.76}, "In": {"Vzz_1e21_V_per_m2": -1.05, "asymmetry": 0.03, "isotope": "115In", "quadrupole_coupling_size_MHz": 19.5, "highest_NQR_line_MHz": 3.26}, "As1": {"Vzz_1e21_V_per_m2": -2.25, "asymmetry": 0.39, "Vzz_axis": "along c", "isotope": "75As", "quadrupole_coupling_size_MHz": 16.9, "highest_NQR_line_MHz": 8.67}, "As2": {"Vzz_1e21_V_per_m2": 10.3, "asymmetry": 0.87, "Vzz_axis": "at right angles to c", "isotope": "75As", "quadrupole_coupling_size_MHz": 77.6, "highest_NQR_line_MHz": 43.4}}}, "structure": {"cell": {"a": 6.93, "c": 3.491}, "sites": [["Co", "3j", 0.5342, 0.4658, 0], ["Co", "3k", 0.1969, 0.8031, 0.5], ["In", "1a", 0, 0, 0], ["As", "1c", "1/3", "2/3", 0], ["As", "3k", 0.8113, 0.1887, 0.5]], "relaxed_in": "r²SCAN", "starting_structure": "a calculated one from the Alexandria database"}, "ground_state": {"method": "r²SCAN", "program": "dft", "energy_above_hull_meV_per_atom": 170, "magnetic_order": "antiferromagnetic"}, "notes_on_the_results": {"notes": ["By Löwdin's projections, As1's p orbital along the axis of Vzz holds 1.29 electrons, and the two across it 1.28 each on average; As2's p orbital along the axis of Vzz holds 1.12 electrons, and the two across it 1.28 each on average. These counts move charge from anions to cations, so they compare only between sites with like neighbours, and to about 0.03 electron. In our tests an imbalance of under 0.2 electron followed the gradient poorly.", "At Co1, Co2 and In, a coarser mesh of k-points may change the gradient by up to a quarter, or by 0.04 × 10²¹ V/m² where it is small.", "The gradients are those of the magnetic state, whose order, uneven filling of the orbitals or slight distortion can give a site a gradient or an asymmetry that the structure's symmetry forbids. Where it makes a site's atoms differ, the largest is given. Vzz runs from +8.8 to +10.3 at As2, from +0.24 to +1.45 at Co1 and from −3.11 to −2.50 at Co2. An NQR line leaves out the hyperfine field of that order, which would split it.", "Where the asymmetry is near 1, Vzz's sign and axis say little.", "The remaining notes are on the crystal's structure and ground state.", "A non-collinear magnetic order, of which none was calculated, is likely to be lower.", "In its magnetic order, a distortion shifts atoms by up to 0.01 Å, which is averaged out in the structure that is given."]}, "run_times": {"this_property": ["r²SCAN single point with electric field gradients, 2 runs (22 atoms, spin-polarised): 3.3 min (300 k-points) and 7.8 min (675 k-points) on 16 vCPUs (AMD EPYC).", "r²SCAN single point (22 atoms, 512 k-points, spin-polarised): 6.3 min on 16 vCPUs (AMD EPYC).", "Together these used 4.6 vCPU-hours."]}}